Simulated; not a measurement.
{"formula": "SnS2", "space_group": "P6_3mc", "property": "refractive index and optical absorption", "method": {"name": "r²SCAN+rVV10 by independent particles, moved to HSE06's gap, without excitons, local fields, phonons or spin–orbit coupling", "program": "dft", "known_error": "In our tests on 54 crystals with direct gaps over 1.2 eV, it missed the refractive index measured below the gap by 3% on average, while Abbe numbers were about a quarter too high, and absorption near the edge was often only half the measured."}, "notes": ["Local fields would lower the index and the absorption most for light polarised perpendicular to its layers. In our tests on four layered semiconductors, that index less the one within the layers was 0.2 to 0.6 too high, so a large birefringence may be half the real one, and a small one many times too small or of the wrong sign.", "The onsets share the error of HSE06's gap. In our tests on 150 semiconductors to which it gave 1 to 4 eV, HSE06 missed the measured gap by 0.3 eV on average, and was up to about 1 eV too narrow in ionic ones.", "The remaining notes are on the crystal's structure and ground state.", "The gap in r²SCAN+rVV10 is typically 20 to 30% too narrow, by our tests."], "structure": {"cell": {"a": 3.661, "c": 11.942}, "sites": [["Sn", "2b", "1/3", "2/3", 0], ["S", "2a", 0, 0, 0.1227], ["S", "2b", "1/3", "2/3", 0.3774]], "relaxed_in": "r²SCAN+rVV10", "starting_structure": "a calculated one from the Materials Project"}, "values": {"refractive_index_at_long_wavelengths": 2.63, "electronic_permittivity": 6.94, "refractive_index_at_589_nm": 2.83, "refractive_index_at_589_nm_by_polarisation": {"across c": 2.86, "along c": 2.76}, "birefringence_at_long_wavelengths": 0.122, "birefringence_at_589_nm": 0.107, "abbe_number": null, "onset_of_direct_absorption_at_1_per_μm_eV": 2.73, "onset_above_band_gap_eV": 0.58, "onset_of_direct_absorption_at_10_per_μm_eV": 3.1, "direct_absorption_at_589_nm_per_μm": 0, "efficiency_of_an_ideal_solar_cell_0.5_μm_thick_by_direct_absorption_percent": 7.5}, "measured": ["Measured on SnS2 (P-3m1): electronic permittivity 7.6 (in the basal plane, infrared reflectivity).", "Measured on SnS2 (P-3m1): electronic permittivity 5.7 (along c).", "Measured on SnS2 (P-3m1): electronic permittivity 7.6 (in the basal plane).", "Measured on SnS2 (CdI2 type, P-3m1): refractive index 2.72 (single crystal, at 2100 nm, in the basal plane, 300 K, reflectivity).", "Measured on SnS2 (P-3m1): refractive index 2.16 (along c).", "Measured on SnS2 (P-3m1): refractive index 2.16 (at 589 nm, least principal value).", "Measured on SnS2 (P-3m1): refractive index 2.85 (in the basal plane).", "Measured on SnS2 (CdI2 type, P-3m1): size of the birefringence 0.69 (single crystal, at 690 nm)."], "ground_state": {"method": "r²SCAN+rVV10", "program": "dft", "energy_above_hull_meV_per_atom": 0, "magnetic_order": "none"}, "notes_on_the_results": {"notes": ["Every transition is moved up by 0.53 eV, which makes the least direct gap 2.39 eV, as in HSE06. The band gap in HSE06 is 2.15 eV, and without phonons nothing is absorbed between the two.", "The transition across r²SCAN+rVV10's least direct gap, at M, is forbidden or nearly so: its Kane energy 2|p|²/m is under 0.01 eV. The first transition at that point whose mean Kane energy is 1 eV or more lies 2.17 eV higher.", "Direct absorption that is under 1 per μm, but can still matter in a thick piece, begins at the least direct gap of 2.39 eV.", "The polarisations' onsets lie close together: their spread, from where one reaches 1 per μm to where all do, is 0.03 eV.", "Up to 9 eV, the mean ε₂, smoothed, has peaks of 4.0 at 3.9 eV, 14 at 5.1 eV and 13 at 6.7 eV.", "The mean index rises by 0.1991 from 656 to 486 nm, for an Abbe number of 9.2, which doesn't count, since the crystal absorbs at or near those wavelengths.", "Sunlight (AM1.5G) offers 11.5 mA/cm² above the band gap of 2.15 eV, of which a film 500 nm thick on a mirror, with no reflection at its front, absorbs 4.5. With only the radiative loss of a perfect absorber with that gap, a film's efficiency would be 7.5%."]}, "run_times": {"this_property": ["HSE06 single point with band energies (6 atoms, 98 k-points, bands at 4 k-points): 34 s on 16 vCPUs (AMD EPYC).", "r²SCAN+rVV10 single point with independent-particle optics, 2 runs (6 atoms, 192 k-points): 8 s (1 k-point for the optics, 11 empty bands) and 1.7 min (27 empty bands) on 4 vCPUs.", "Together these used 16 vCPU-minutes."]}}